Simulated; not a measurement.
{"film": "amorphous In–Al–Zn oxide (In:Al:Zn = 3:1:2)", "atoms_in_a_cell": {"In": 33, "Al": 11, "Zn": 22, "O": 88}, "method": "Plane-wave PAW calculations in our DFT code, on periodic amorphous cells of 52 to 72 metal atoms, which a learned potential quenched and r²SCAN relaxed. The other methods are single points there, and the nuclei are at rest. DD-PBE0 has 1/ε∞ of exact exchange, and HISS is a double range-separated hybrid. DD-RSH-CAM has Thomas and Fermi's range here, counting any filled outer d shells, which isn't fitted to ε(q) as the published method's is. In the gaps that share is 0.274 and that range 1.27 Å⁻¹, while for ε∞ DD-PBE0's share is 1.11 over r²SCAN's ε∞ of the cell. The structures are from the one k-point (¼, ¼, ¼), and the levels and masses from a 2×2×2 mesh that includes Γ. Permittivities are by perturbation theory, with the field on a shifted 2×2×2 mesh in r²SCAN, and at that one k-point in DD-PBE0, which lowered a hybrid's ε∞ by 1% in a cell of InGaZnO₄. The middle of the smooth cutoff is at 540 eV, or 510 in the hybrids and 570 in TASK, and the ageing's trials were at 330.", "film's_making": "The film is modelled by 6 cubic and periodic cells of 154 atoms, with no surface and no hydrogen of their own. They're fully oxidised (In at +3, Al at +3, Zn at +2), so no cation dopes them, and they have no carriers. A learned potential cooled each from a melt, at 30 K/ps from 1,900 to 700 K, at no pressure. Its cations began mixed at random, and cells so small can't show whether they would separate. r²SCAN relaxed the cells to zero pressure, though a cube keeps a shear stress, mostly of 1 to 2 GPa, and aged them: it put a vacancy (neutral, and +2) or a proton at each O, or a hydride beside each metal atom, relaxed, undid that and relaxed again, and kept forms that were over 0.04 eV lower with no O–O or metal–metal bond. A wider search can still find lower ones. A sputtered or ALD film isn't made so, and its structure may differ.", "definitions": "The gap is from the highest filled level to the lowest empty one. The former is a localised tail state, so it isn't a Tauc gap. An edge's zero is the electrostatic potential within 0.5 Å of the O nuclei, less the free atom's, as a mean. It depends on the PAW datasets, so only changes between films in one method mean anything. Those aren't band offsets, since the zero moves with O's neighbours, as a core level does. The mass is the mean of three at the conduction band's minimum, with no carriers. The ions' part is harmonic and at fixed strain, and one soft mode can raise it greatly, so a film's is its cells' median. A metal atom is bonded to each O within 2.65 Å for In, 2.35 Å for Al and 2.5 Å for Zn. The number of atoms that a state is spread over is the inverse of the sum of their shares' squares. Bragg strength is the mean of the three largest |⟨exp(ik·r)⟩|², and crystal-like atoms are counted by Steinhardt's q₆, each for the more ordered of the cations and the anions. A cell that passed 0.35 or 25% was dropped.", "known_errors": "The following tests are of the same methods in amorphous In–Ga–Zn oxides, and not in this film. In one cell of InGaZnO₄, Γ alone gave gaps within 0.05 eV (1.1%) of this mesh's in r²SCAN, TASK, HSE06, PBE0, DD-RSH-CAM and G₀W₀, and finer meshes raised r²SCAN's ε∞ by 0.4%. G₀W₀'s gap there, at Γ, was 21% wider from HSE06 than from r²SCAN. Before any ageing, eight cells of InGaZnO₄ that were three times as large had mean gaps at Γ 11 ± 4% narrower in r²SCAN and 7 ± 2% in HSE06 than eight of 168 atoms (with standard errors). So the gap isn't converged in size, probably since a larger cell holds a deeper tail state. In r²SCAN those cells were 1.3 ± 0.8% denser, and their mean bonds 0.1 to 0.2% longer. For ten cells drawn at random across the films, r²SCAN in VASP (at 600 eV, with its own PAW datasets) gave gaps at Γ 1.2 to 2.7% narrower than our DFT code's, and pressures of 0.8 to 1.1 GPa, which our DFT code's stiffnesses turn into 0.8 to 1.2% more volume. With harder datasets, at 750 eV and Γ alone, one of them had −0.6 GPa.", "lab_check": "Measured amorphous oxides with Sn, Si or Mg were compared with the nearest of our films, or with a mean of two. Films with W, Al, Hf or any other added cation weren't checked, nor were any masses, edges or permittivities. Four densities, of In–Si and In–Sn oxides, were 7.2% off in r²SCAN (root mean square), and their changes by 60% of the measured ones, which misses our bars of 5 and 50%. In–Si's three were 5 to 9% too high and In–Sn's 4% too low, but they were measured in different ways. With no bar set, ours were 16 and 21% denser than an ALD Sn–Zn oxide and SnO₂ from solution. The peaks of nine In–O, Sn–O and Zn–O bond lengths were 0.8% off (root mean square), within our bar of 2%. Against six measured gaps of oxides with Sn or Mg, HSE06's were 17 to 45% too narrow (31% on average), which misses our bar of 15%, r²SCAN's 63% and TASK's 36%, while DD-RSH-CAM's were on average 18% too wide. HISS's and DD-PBE0's were 12 and 15% off, either way (root mean squares). No method gave the changes from film to film better than guessing none, though the papers' ways of reading a gap differ by about as much as their films do. A measured gap is an extrapolated onset, which leaves out the tail states that set these.", "network_in_r²SCAN": {"percent_of_atoms_by_their_number_of_bonds": {"In": {"4": 3, "5": 47, "6": 48, "7": 2}, "Al": {"4": 86, "5": 12, "6": 2}, "Zn": {"4": 82, "5": 18}, "O": {"2": 0, "3": 38, "4": 61, "5": 1}}, "bonds'_quartiles_Å": {"In–O": [2.109, 2.161, 2.233], "Al–O": [1.752, 1.772, 1.794], "Zn–O": [1.945, 1.993, 2.058]}, "percent_of_linked_polyhedra_that_share": {"a corner": 78, "an edge": 21, "a face": 1}, "radius_of_a_cell's_widest_void_to_the_nuclei_Å": 2.5, "Bragg_strength": 0.18, "percent_of_crystal-like_atoms": 3, "mean_Bader_charges_e": {"In": 1.94, "Al": 2.57, "Zn": 1.3, "O": -1.37}}, "edge_states_in_HSE06": {"highest_filled": {"atoms_that_it_is_spread_over": 14, "percent_on": {"In": 3, "Al": 0, "Zn": 12, "O": 85}}, "lowest_empty": {"atoms_that_it_is_spread_over": 133, "percent_on": {"In": 32, "Al": 3, "Zn": 14, "O": 51}}}, "warnings_on_these_values": ["permittivities: soft_polar_mode (in 6 of 6 cells)", "DD-PBE0's ε∞: coarse_field_mesh (in 6 of 6 cells)"], "values": {"gap, in eV": {"mean": {"r²SCAN": 1.37, "TASK": 2.3, "HSE06": 2.45, "HISS": 3.36, "DD-PBE0": 3.38, "DD-RSH-CAM": 4.16}, "standard_deviation_over_cells": {"r²SCAN": 0.06, "TASK": 0.08, "HSE06": 0.06, "HISS": 0.06, "DD-PBE0": 0.06, "DD-RSH-CAM": 0.05}}, "valence edge against a reference at the O atoms, in eV": {"mean": {"r²SCAN": -10.33, "TASK": -10.85, "HSE06": -11.15, "HISS": -12.17, "DD-PBE0": -11.74, "DD-RSH-CAM": -12.56}, "standard_deviation_over_cells": {"r²SCAN": 0.07, "TASK": 0.07, "HSE06": 0.06, "HISS": 0.06, "DD-PBE0": 0.06, "DD-RSH-CAM": 0.05}}, "conduction edge against a reference at the O atoms, in eV": {"mean": {"r²SCAN": -8.96, "TASK": -8.55, "HSE06": -8.7, "HISS": -8.81, "DD-PBE0": -8.36, "DD-RSH-CAM": -8.39}, "standard_deviation_over_cells": {"r²SCAN": 0.03, "TASK": 0.04, "HSE06": 0.03, "HISS": 0.03, "DD-PBE0": 0.03, "DD-RSH-CAM": 0.03}}, "electron's effective mass, in m₀": {"mean": {"r²SCAN": 0.24, "TASK": 0.295, "HSE06": 0.262}, "standard_deviation_over_cells": {"r²SCAN": 0.007, "TASK": 0.009, "HSE06": 0.007}}, "optical permittivity ε∞": {"mean": {"r²SCAN": 4.09, "DD-PBE0": 3.65}, "standard_deviation_over_cells": {"r²SCAN": 0.07, "DD-PBE0": 0.07}}, "ions' part of the static permittivity": {"median": {"r²SCAN": 10.2}, "standard_deviation_over_cells": {"r²SCAN": 1.0}}, "density, in g/cm³": {"mean": {"r²SCAN": 5.88}, "standard_deviation_over_cells": {"r²SCAN": 0.11}}, "mean In–O bond, in Å": {"mean": {"r²SCAN": 2.184}, "standard_deviation_over_cells": {"r²SCAN": 0.01}}, "mean Al–O bond, in Å": {"mean": {"r²SCAN": 1.785}, "standard_deviation_over_cells": {"r²SCAN": 0.01}}, "mean Zn–O bond, in Å": {"mean": {"r²SCAN": 2.014}, "standard_deviation_over_cells": {"r²SCAN": 0.005}}, "mean number of bonds of In": {"mean": {"r²SCAN": 5.5}, "standard_deviation_over_cells": {"r²SCAN": 0.14}}, "mean number of bonds of Al": {"mean": {"r²SCAN": 4.15}, "standard_deviation_over_cells": {"r²SCAN": 0.07}}, "mean number of bonds of Zn": {"mean": {"r²SCAN": 4.18}, "standard_deviation_over_cells": {"r²SCAN": 0.07}}, "mean number of bonds of O": {"mean": {"r²SCAN": 3.63}, "standard_deviation_over_cells": {"r²SCAN": 0.05}}}, "ageing_in_r²SCAN": {"trials": 2361, "distinct_lower_forms_found,_summed_over_their_rounds": 4, "lower_forms_taken": 2, "each_cell's_fall_in_energy_eV": [0.23, 0.0, 0.0, 0.0, 0.0, 0.1], "like_trials_afterwards_at_random_sites": 144, "falls_of_over_0.04_eV_in_those": []}, "note_on_the_runs": "A run of the ageing, or of its test, holds up to about 50 relaxations, of which only the longest gives the steps and atoms below. A figure in a warning there is one run's.", "run_times": ["anneals by molecular dynamics, and relaxations with a learned potential, and not DFT, 3 runs (154 atoms): 113 to 905 s each on one shared H100.", "r²SCAN relaxation of the atoms and the volume, in our DFT code, 8 runs (154 atoms): 64 to 249 s each on 16 vCPUs (Intel Xeon).", "rough r²SCAN relaxations that age the cell, in our DFT code, 788 runs (153 to 155 atoms): 91 to 1,507 s each on 8 vCPUs (AMD EPYC, Intel Xeon).", "r²SCAN relaxations of the ageing's lower forms, in our DFT code, 2 runs (154 atoms): 64 to 89 s each on 16 vCPUs (Intel Xeon).", "permittivities by perturbation theory, in r²SCAN and then DD-PBE0, in our DFT code, 6 runs (154 atoms): 73 to 92 s each on one H100.", "single points in r²SCAN, TASK, HSE06, HISS, DD-PBE0, DD-RSH-CAM, with the search for lower states, in our DFT code, 6 runs (154 atoms): 138 to 175 s each on one H100.", "effective masses by perturbation theory, in r²SCAN, TASK and HSE06, in our DFT code, 6 runs (154 atoms): 19 to 41 s each on one H100.", "r²SCAN relaxations that test the cell's ageing, in our DFT code, 6 runs (153 to 155 atoms): 1,160 to 1,961 s each on 16 vCPUs (AMD EPYC, Intel Xeon)."]}